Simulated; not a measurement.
{"material": "amorphous Ge₀.₆Zr₀.₄O₂ on monolayer WS₂", "family": "amorphous insulators on monolayer channels", "design": {"channel": "WS2", "host": "Ge", "guest": "Zr", "share": 0.4, "nitrogen": 0}, "what": "one periodic stack of amorphous Ge₀.₆Zr₀.₄O₂ and monolayer WS₂, with two interfaces", "formula": "W12Zr16Ge24H8O84S24", "method": "A stack is periodic, with one perfect trigonal prismatic sheet of 12 formula units between the two faces of a film of the insulator. The film was melted and quenched alone by the learned potential PET-MAD, with every mass set to 25 u, and four hydrogens on each face, which extra anions balance (two H₂O in an oxide). Restraints kept it within 21 Å, the anions apart, and each hydrogen on an anion near its face. That potential, with D3's dispersion, laid the sheet on the film and set the stack's height. Then r²SCAN+rVV10 relaxed its atoms for up to about eight steps at Γ, and r²SCAN at one other k-point lined up the sheet and the film's middle by the potentials at their atoms. The insulator's edges are medians over 6 cells of the glass alone, which PET-MAD quenched and r²SCAN relaxed. They are from PBE0 with 1/ε∞ of exact exchange, in one snapshot of PET-MAD's zero-point and 300 K vibrations. The sheet is cut from the 2H crystal, as r²SCAN+rVV10 relaxes that. Its edges are the free sheet's in HSE06, each moved as spin–orbit coupling moves r²SCAN's. The code is our DFT code, but for the crystal, the spin–orbit shifts and the glass's ε∞, which are VASP's.", "check_against_measurements": {"summary": "This method failed its check, against 20 barriers for holes by photoemission on MoS₂ and WS₂ of one or more layers. A change of insulator was 1.31 eV off (root mean square), where 0.5 was allowed and predicting no change gives 1.28. The values were 1.0 eV off, and the worst, one each of TiO₂ and ZnO, 2.5 eV. Three changes of channel on silica were 0.95 eV off, against 0.57. Six conduction edges by internal photoemission were from 0.4 eV too low to 1.4 eV too high. These figures are from before hydrogen was tethered to the anions in the melt. The channel's gap, which the barrier for electrons subtracts, is unchecked, as are the density, the permittivity and the bonds.", "properties": {}}, "caveats": ["The barriers rest on the dipoles of the film's faces, which the potential and the assumed amount of hydrogen set, and the standard errors leave that out. The potential feels no long-range field, and nothing keeps a film unpolarised. So a stack's barriers are for the film's middle, between faces whose own can differ by 2 eV. An insulator that is grown on a sheet may meet it quite differently, and its screening of the sheet's gap isn't included.", "A stack has a gap if r²SCAN gives it over 0.3 eV at its one k-point. The others are averaged in, and the mean is unsound if they are the majority.", "By our own rule, a cell is partly crystallised if its cations' strongest Bragg peak is over half a perfect crystal's. Glassy ones have 0.15 to 0.4 of it, and some lie between.", "The hybrid's gaps of these glasses can miss those of real films by about 2 eV either way. Silica's is 9.9 eV against a measured 8.9 (Afanas'ev and Stesmans, 2000).", "The quick quench leaves defects in some films, such as molecules of water, or silicon with under four anions."], "this_stack": {"electron_barrier_ev": 1.403, "hole_barrier_ev": 2.841, "r2scan_gap_at_one_k_point_ev": 2.461}, "mean_of_all_stacks": {"electron_barrier_ev": 1.035, "hole_barrier_ev": 3.21, "percent_with_a_gap": 93.75}, "partly_crystallised": false, "strongest_bragg_peak_of_the_cations": 0.26, "closest_pair_across_without_hydrogen": {"atoms": "S–O", "angstrom": 2.98}, "hydrogens_on_no_anion": 0, "oxygens_with_two_or_more_hydrogens": 1, "quench_ps": 13.8, "structure_from_learned_potential": {"lattice_angstrom": [[10.97, 0.0, 0.0], [-5.485, 9.5, 0.0], [0.0, 0.0, 26.38]], "sites_fractional": [["W", 0.142, 0.6567, 0.0591], ["S", 0.8089, 0.3234, 0.0011], ["S", 0.8094, 0.3252, 0.1189], ["W", 0.3091, 0.9913, 0.0597], ["S", 0.9757, 0.6577, 0.9999], ["S", 0.9769, 0.6578, 0.1183], ["W", 0.1423, 0.1578, 0.06], ["S", 0.8076, 0.8247, 0.0015], ["S", 0.8076, 0.8218, 0.1177], ["W", 0.3088, 0.4904, 0.0598], ["S", 0.9755, 0.1568, 0.0007], ["S", 0.9755, 0.1575, 0.1194], ["W", 0.4765, 0.8238, 0.0597], ["S", 0.1423, 0.49, 0.0001], ["S", 0.1424, 0.4915, 0.119], ["W", 0.4756, 0.3242, 0.06], ["S", 0.1432, 0.9916, 0.0006], ["S", 0.1416, 0.9902, 0.1189], ["W", 0.6402, 0.6559, 0.0593], ["S", 0.3091, 0.3239, 0.0008], ["S", 0.3096, 0.3246, 0.1194], ["W", 0.809, 0.9916, 0.0602], ["S", 0.4745, 0.6572, 0.0002], ["S", 0.4756, 0.6575, 0.119], ["W", 0.642, 0.157, 0.0603], ["S", 0.3099, 0.8251, 0.0004], ["S", 0.3093, 0.8235, 0.118], ["W", 0.8098, 0.4918, 0.0595], ["S", 0.476, 0.1576, 0.0009], ["S", 0.4755, 0.1577, 0.1193], ["W", 0.9763, 0.8237, 0.0594], ["S", 0.6419, 0.4897, 0.0002], ["S", 0.6436, 0.492, 0.1185], ["W", 0.9766, 0.324, 0.0599], ["S", 0.6428, 0.9914, 0.0008], ["S", 0.6422, 0.9903, 0.1194], ["Zr", 0.4226, 0.8314, 0.6109], ["O", 0.1954, 0.2567, 0.4936], ["O", 0.4585, 0.716, 0.3223], ["O", 0.8055, 0.9395, 0.3732], ["O", 0.6956, 0.9693, 0.2844], ["O", 0.5572, 0.9575, 0.3836], ["O", 0.3387, 0.2203, 0.7895], ["Ge", 0.0232, 0.1797, 0.4729], ["Ge", 0.6472, 0.0106, 0.7131], ["O", 0.0096, 0.2942, 0.6709], ["Ge", 0.1813, 0.2131, 0.3033], ["Ge", 0.6599, 0.6596, 0.7933], ["Ge", 0.566, 0.7974, 0.2672], ["O", 0.7952, 0.8707, 0.5291], ["O", 0.6407, 0.7063, 0.2409], ["O", 0.2204, 0.3724, 0.8306], ["O", 0.5517, 0.836, 0.5536], ["O", 0.0719, 0.1887, 0.3598], ["O", 0.1114, 0.2823, 0.258], ["Ge", 0.0991, 0.6585, 0.554], ["Zr", 0.6941, 0.5581, 0.2624], ["O", 0.3568, 0.8172, 0.4587], ["O", 0.3427, 0.2172, 0.2968], ["O", 0.5543, 0.7296, 0.4423], ["Zr", 0.5319, 0.3306, 0.8438], ["O", 0.289, 0.6832, 0.808], ["O", 0.3517, 0.6279, 0.6203], ["O", 0.5832, 0.5273, 0.8396], ["Zr", 0.9755, 0.1746, 0.6054], ["O", 0.4574, 0.8292, 0.2282], ["O", 0.894, 0.7669, 0.3239], ["O", 0.2116, 0.5188, 0.7291], ["Ge", 0.7342, 0.9948, 0.5373], ["O", 0.7604, 0.606, 0.7578], ["O", 0.9653, 0.6755, 0.5272], ["O", 0.9566, 0.7807, 0.4171], ["O", 0.2146, 0.0411, 0.3806], ["O", 0.0444, 0.4359, 0.3356], ["Zr", 0.1682, 0.5128, 0.6519], ["Zr", 0.2997, 0.7945, 0.2759], ["O", 0.156, 0.5733, 0.5111], ["O", 0.4242, 0.0377, 0.6179], ["O", 0.2298, 0.9615, 0.7376], ["Ge", 0.1678, 0.4469, 0.289], ["O", 0.7599, 0.0611, 0.5993], ["O", 0.8058, 0.1957, 0.3509], ["Zr", 0.2215, 0.0166, 0.586], ["Ge", 0.5243, 0.1826, 0.6577], ["Ge", 0.1563, 0.8234, 0.6926], ["O", 0.5199, 0.4448, 0.4193], ["O", 0.1094, 0.8841, 0.641], ["O", 0.9198, 0.1567, 0.5271], ["O", 0.9925, 0.3829, 0.8734], ["Ge", 0.3624, 0.1057, 0.3427], ["O", 0.396, 0.52, 0.5184], ["O", 0.0153, 0.6686, 0.715], ["O", 0.6638, 0.0198, 0.4804], ["Zr", 0.943, 0.8264, 0.4915], ["O", 0.087, 0.6307, 0.4131], ["O", 0.3444, 0.2302, 0.8844], ["O", 0.7617, 0.4658, 0.4138], ["O", 0.3936, 0.2152, 0.6844], ["O", 0.7273, 0.6426, 0.4847], ["O", 0.6401, 0.2867, 0.7966], ["O", 0.5754, 0.523, 0.3303], ["O", 0.6083, 0.3539, 0.513], ["O", 0.5662, 0.3841, 0.2273], ["O", 0.69, 0.3333, 0.8896], ["Ge", 0.2656, 0.1347, 0.7315], ["O", 0.0857, 0.088, 0.6044], ["O", 0.0522, 0.0716, 0.8319], ["O", 0.6272, 0.33, 0.6204], ["O", 0.7773, 0.4781, 0.3197], ["O", 0.291, 0.4225, 0.3258], ["O", 0.8974, 0.9238, 0.2201], ["O", 0.7235, 0.0885, 0.8435], ["O", 0.9531, 0.8486, 0.9039], ["O", 0.0997, 0.7305, 0.3077], ["Zr", 0.5882, 0.6792, 0.5262], ["O", 0.9861, 0.0176, 0.4493], ["O", 0.2122, 0.5881, 0.2525], ["Ge", 0.6556, 0.4722, 0.463], ["Ge", 0.5596, 0.3892, 0.5732], ["Zr", 0.9946, 0.9542, 0.3725], ["O", 0.5307, 0.2274, 0.3663], ["Ge", 0.9814, 0.1946, 0.7272], ["Ge", 0.9467, 0.8882, 0.8404], ["Zr", 0.9542, 0.6334, 0.3647], ["O", 0.0484, 0.5593, 0.6104], ["O", 0.1309, 0.957, 0.5222], ["Ge", 0.2208, 0.2174, 0.8402], ["Ge", 0.2205, 0.6398, 0.4504], ["O", 0.5301, 0.659, 0.7567], ["Zr", 0.803, 0.2857, 0.8299], ["O", 0.9875, 0.2924, 0.437], ["O", 0.3687, 0.2781, 0.573], ["O", 0.96, 0.2835, 0.7772], ["O", 0.073, 0.0234, 0.2944], ["O", 0.8212, 0.0411, 0.7142], ["Ge", 0.277, 0.3637, 0.5453], ["Zr", 0.4, 0.7318, 0.745], ["O", 0.1586, 0.3684, 0.5892], ["Ge", 0.7114, 0.0125, 0.3491], ["Ge", 0.9301, 0.6425, 0.7728], ["Ge", 0.9788, 0.2813, 0.3714], ["Ge", 0.626, 0.41, 0.3629], ["O", 0.117, 0.1534, 0.7238], ["Ge", 0.5339, 0.8806, 0.4432], ["O", 0.0168, 0.7983, 0.8085], ["O", 0.61, 0.5636, 0.5811], ["Zr", 0.0164, 0.829, 0.2607], ["O", 0.7734, 0.8283, 0.8195], ["O", 0.8727, 0.6641, 0.2243], ["O", 0.2803, 0.5426, 0.417], ["O", 0.6433, 0.164, 0.6958], ["O", 0.5476, 0.8681, 0.6732], ["Zr", 0.1367, 0.4851, 0.8047], ["Zr", 0.4452, 0.573, 0.3783], ["O", 0.251, 0.8204, 0.5716], ["O", 0.5448, 0.9346, 0.7671], ["O", 0.3785, 0.9746, 0.3128], ["O", 0.9491, 0.5101, 0.8008], ["O", 0.2773, 0.7637, 0.6819], ["O", 0.2054, 0.8653, 0.2232], ["H", 0.2504, 0.9027, 0.191], ["H", 0.7981, 0.8471, 0.2197], ["H", 0.4797, 0.3147, 0.2438], ["H", 0.8995, 0.9995, 0.2397], ["H", 0.89, 0.8639, 0.925], ["H", 0.6497, 0.0091, 0.8248], ["H", 0.0122, 0.4328, 0.9051], ["H", 0.7121, 0.3446, 0.9254]]}, "structure_after_r2scan": {"lattice_angstrom": [[10.97, 0.0, 0.0], [-5.485, 9.5, 0.0], [0.0, 0.0, 26.38]], "sites_fractional": [["W", 0.1188, 0.6362, 0.0577], ["S", 0.7858, 0.3023, 0.9997], ["S", 0.7861, 0.3041, 0.118], ["W", 0.2864, 0.9702, 0.0583], ["S", 0.9524, 0.6365, 0.998], ["S", 0.9535, 0.6367, 0.1173], ["W", 0.1193, 0.1375, 0.0585], ["S", 0.7835, 0.8027, 0.9997], ["S", 0.7842, 0.8011, 0.1167], ["W", 0.286, 0.4702, 0.0586], ["S", 0.9528, 0.1367, 0.9988], ["S", 0.9526, 0.1371, 0.1182], ["W", 0.4533, 0.8032, 0.0584], ["S", 0.1194, 0.4692, 0.9988], ["S", 0.1191, 0.4705, 0.1179], ["W", 0.4523, 0.3029, 0.0586], ["S", 0.1207, 0.9712, 0.9991], ["S", 0.1175, 0.9698, 0.1171], ["W", 0.6169, 0.635, 0.058], ["S", 0.2859, 0.3037, 0.9991], ["S", 0.2862, 0.3037, 0.1183], ["W", 0.7857, 0.9708, 0.0585], ["S", 0.4513, 0.6362, 0.9986], ["S", 0.4525, 0.6364, 0.1182], ["W", 0.6185, 0.136, 0.0588], ["S", 0.2869, 0.8039, 0.9987], ["S", 0.2859, 0.8017, 0.1173], ["W", 0.7862, 0.4708, 0.0581], ["S", 0.4528, 0.1366, 0.999], ["S", 0.4522, 0.1366, 0.1184], ["W", 0.9525, 0.8025, 0.0577], ["S", 0.6179, 0.4689, 0.9986], ["S", 0.6197, 0.4707, 0.1175], ["W", 0.9531, 0.3032, 0.0586], ["S", 0.6192, 0.9704, 0.9989], ["S", 0.6193, 0.9697, 0.1183], ["Zr", 0.4327, 0.8375, 0.6118], ["O", 0.2051, 0.2652, 0.4939], ["O", 0.4858, 0.7175, 0.3302], ["O", 0.815, 0.9523, 0.3789], ["O", 0.7058, 0.967, 0.287], ["O", 0.5641, 0.9647, 0.3849], ["O", 0.3442, 0.2391, 0.7874], ["Ge", 0.0323, 0.1881, 0.4737], ["Ge", 0.6567, 0.013, 0.7138], ["O", 0.0106, 0.2972, 0.6703], ["Ge", 0.1863, 0.222, 0.3047], ["Ge", 0.6614, 0.6614, 0.7916], ["Ge", 0.5694, 0.7949, 0.2722], ["O", 0.8056, 0.8764, 0.5301], ["O", 0.6349, 0.699, 0.2428], ["O", 0.216, 0.3756, 0.8337], ["O", 0.5616, 0.84, 0.555], ["O", 0.0817, 0.1992, 0.3626], ["O", 0.1201, 0.2971, 0.2603], ["Ge", 0.1076, 0.6641, 0.5546], ["Zr", 0.692, 0.5539, 0.2629], ["O", 0.3659, 0.8205, 0.4601], ["O", 0.3437, 0.2182, 0.2962], ["O", 0.5642, 0.7342, 0.4449], ["Zr", 0.5334, 0.3357, 0.8449], ["O", 0.2936, 0.6899, 0.8078], ["O", 0.3581, 0.6345, 0.6229], ["O", 0.5857, 0.533, 0.8393], ["Zr", 0.9845, 0.1756, 0.6057], ["O", 0.467, 0.8345, 0.2331], ["O", 0.8964, 0.7746, 0.3269], ["O", 0.216, 0.5255, 0.7291], ["Ge", 0.7433, 0.9994, 0.5379], ["O", 0.762, 0.6071, 0.7565], ["O", 0.9727, 0.6812, 0.5292], ["O", 0.9686, 0.7889, 0.4182], ["O", 0.222, 0.0456, 0.38], ["O", 0.0533, 0.4462, 0.3379], ["Zr", 0.173, 0.5132, 0.652], ["Zr", 0.2961, 0.8155, 0.2665], ["O", 0.1627, 0.5777, 0.5118], ["O", 0.4389, 0.0449, 0.6174], ["O", 0.2327, 0.9713, 0.7409], ["Ge", 0.1808, 0.4609, 0.2923], ["O", 0.7696, 0.0647, 0.6002], ["O", 0.8138, 0.2022, 0.3502], ["Zr", 0.2367, 0.0236, 0.5843], ["Ge", 0.5357, 0.1875, 0.6584], ["Ge", 0.1675, 0.837, 0.6941], ["O", 0.5331, 0.4445, 0.4221], ["O", 0.1272, 0.9026, 0.6424], ["O", 0.9282, 0.1626, 0.5279], ["O", 0.9954, 0.4065, 0.8727], ["Ge", 0.369, 0.1103, 0.3419], ["O", 0.4055, 0.5263, 0.5201], ["O", 0.0227, 0.6822, 0.7147], ["O", 0.6715, 0.0237, 0.4814], ["Zr", 0.9548, 0.8336, 0.4922], ["O", 0.0985, 0.6393, 0.4132], ["O", 0.3435, 0.2313, 0.883], ["O", 0.7753, 0.4691, 0.4148], ["O", 0.4032, 0.2185, 0.6841], ["O", 0.7388, 0.6481, 0.4851], ["O", 0.6366, 0.2875, 0.7967], ["O", 0.5811, 0.5193, 0.3323], ["O", 0.6269, 0.3609, 0.5154], ["O", 0.5665, 0.3769, 0.2293], ["O", 0.6961, 0.3437, 0.8886], ["Ge", 0.2729, 0.1447, 0.7307], ["O", 0.0974, 0.0924, 0.5994], ["O", 0.0595, 0.0743, 0.8243], ["O", 0.6389, 0.3368, 0.6222], ["O", 0.7887, 0.4854, 0.3205], ["O", 0.3002, 0.429, 0.328], ["O", 0.8902, 0.928, 0.2195], ["O", 0.7345, 0.1003, 0.8432], ["O", 0.9478, 0.8755, 0.9036], ["O", 0.1039, 0.7435, 0.3057], ["Zr", 0.599, 0.6849, 0.5263], ["O", 0.9989, 0.0258, 0.4515], ["O", 0.2283, 0.6054, 0.2572], ["Ge", 0.6719, 0.4769, 0.4647], ["Ge", 0.5722, 0.3954, 0.5743], ["Zr", 0.0023, 0.9636, 0.3744], ["O", 0.5391, 0.2293, 0.3649], ["Ge", 0.9879, 0.2004, 0.7269], ["Ge", 0.9473, 0.8941, 0.8382], ["Zr", 0.966, 0.6427, 0.3645], ["O", 0.0585, 0.5666, 0.6114], ["O", 0.147, 0.9603, 0.5205], ["Ge", 0.2228, 0.2228, 0.8385], ["Ge", 0.2291, 0.6435, 0.4509], ["O", 0.5307, 0.6585, 0.7551], ["Zr", 0.805, 0.2956, 0.8288], ["O", 0.9908, 0.2974, 0.4384], ["O", 0.3808, 0.2833, 0.5727], ["O", 0.9656, 0.2894, 0.7762], ["O", 0.069, 0.0331, 0.2958], ["O", 0.8304, 0.043, 0.7152], ["Ge", 0.2872, 0.3686, 0.5463], ["Zr", 0.4044, 0.7372, 0.7452], ["O", 0.1692, 0.3717, 0.5908], ["Ge", 0.719, 0.0183, 0.3507], ["Ge", 0.9327, 0.6478, 0.7716], ["Ge", 0.9853, 0.2892, 0.3726], ["Ge", 0.6383, 0.4119, 0.3643], ["O", 0.128, 0.167, 0.7183], ["Ge", 0.5425, 0.8845, 0.4438], ["O", 0.0148, 0.7942, 0.812], ["O", 0.6201, 0.569, 0.5816], ["Zr", 0.0073, 0.8381, 0.2621], ["O", 0.7751, 0.8324, 0.8159], ["O", 0.871, 0.6695, 0.2259], ["O", 0.2874, 0.5433, 0.4195], ["O", 0.6528, 0.1673, 0.6971], ["O", 0.5592, 0.8727, 0.6732], ["Zr", 0.1389, 0.4924, 0.8049], ["Zr", 0.4558, 0.572, 0.3821], ["O", 0.2599, 0.8247, 0.5729], ["O", 0.5543, 0.9379, 0.7678], ["O", 0.3864, 0.9804, 0.311], ["O", 0.9499, 0.5113, 0.7969], ["O", 0.2908, 0.7813, 0.6846], ["O", 0.1983, 0.8926, 0.2206], ["H", 0.222, 0.9352, 0.1874], ["H", 0.7941, 0.8476, 0.2156], ["H", 0.4794, 0.3081, 0.2458], ["H", 0.8804, 0.9965, 0.24], ["H", 0.8593, 0.8547, 0.9188], ["H", 0.6624, 0.0165, 0.8258], ["H", 0.0225, 0.37, 0.9013], ["H", 0.73, 0.3672, 0.923]]}, "definitions": "The barrier for holes is the channel's valence edge less the insulator's, and that for electrons is the insulator's conduction edge less the channel's. By our own rule, the glass's valence edge passes over one filled level for every 20 anions, which in oxides usually puts it 0.2 to 0.7 eV under the highest, and with nitrogen can put it further. Its conduction edge passes over up to as many empty levels that are spread over fewer than ten atoms.", "run_times": ["r²SCAN and HSE06 on the channel in our DFT code, 2 runs (3 to 12 atoms): 22 to 28 s each on 16 vCPUs (AMD EPYC, Intel Xeon).", "melt, quench and vibrations of the glass with PET-MAD, 6 runs (105 atoms): 1,312 to 3,438 s each on 4 vCPUs (AMD EPYC, Intel Xeon).", "r²SCAN relaxation of the glass in our DFT code, 6 runs (105 atoms): 125 to 722 s each on 16 vCPUs (AMD EPYC, Intel Xeon).", "levels of the glass in our DFT code, once with HSE06 and twice with dielectric-dependent PBE0, 6 runs (105 atoms): 249 to 643 s each on 16 vCPUs (AMD EPYC, Intel Xeon).", "melt and quench of the film with PET-MAD, 16 runs (132 atoms): 806 to 3,617 s each on 4 vCPUs (AMD EPYC, Intel Xeon).", "relaxation of the sheet on the film with PET-MAD and D3, 16 runs (168 atoms): 382 to 946 s each on 4 vCPUs (AMD EPYC, Intel Xeon).", "r²SCAN+rVV10 relaxation of the stack in our DFT code, 16 runs (168 atoms): 64 to 128 s each on 16 vCPUs (AMD EPYC, Intel Xeon)."]}